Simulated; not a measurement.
{"formula": "In2SnTe4", "space_group": "I-4", "property": "Raman spectrum", "method": {"name": "harmonic modes at Γ, from force constants by displacements in r²SCAN+rVV10, and Born charges and Raman tensors by perturbation theory in r²SCAN, with Placzek's formula for a powder's areas at 532 nm and 300 K, off resonance", "program": "The DFT code, with our own scripts for the modes, their symmetries and their areas", "known_error": "In our tests on 40 insulators, half of 110 measured Raman lines were met within 1.4%, and nine in ten within 7%; the line of largest area was the one that is measured strongest in 8 of 10 crystals (whose spectra we took from memory), and no efficiency was set against a measured one."}, "notes": ["Strongest means of largest area. Widths aren't calculated, and a narrow line may stand taller.", "Only a few kinds of bond are examined in naming a mode's motion, so it may also stretch others.", "Stability away from Γ wasn't calculated.", "The values leave out spin–orbit coupling."], "caution": "Some of these results are doubtful; see the notes after them.", "structure": {"cell": {"a": 7.308, "c": 9.256}, "sites": [["In", "2a", 0, 0, 0], ["In", "2c", 0, 0.5, 0.25], ["Sn", "2b", 0, 0, 0.5], ["Te", "8g", 0.2224, 0.2401, 0.8422]], "relaxed_in": "r²SCAN+rVV10", "starting_structure": "a calculated one from the Open Quantum Materials Database"}, "values": {"lines_allowed_by_symmetry": 13, "strongest_line_cm-1": 104, "strongest_line_percent_of_area": 55, "strongest_line_efficiency_1e-9_per_cm_per_sr": 110000, "total_efficiency_1e-9_per_cm_per_sr": 200000, "lines": [{"frequency_cm-1": 46, "symmetry": "B", "area_percent_of_strongest": null, "kinetic_energy_and_motion": "Sn 46%, In 29%, Te 25%"}, {"frequency_cm-1": 49, "symmetry": "E", "area_percent_of_strongest": null, "kinetic_energy_and_motion": "Te 59%, Sn 32%"}, {"frequency_cm-1": 57, "symmetry": "E", "area_percent_of_strongest": 10, "kinetic_energy_and_motion": "Te 58%, In 31%"}, {"frequency_cm-1": 61, "symmetry": "B", "area_percent_of_strongest": 1, "kinetic_energy_and_motion": "In 63%, Te 32%"}, {"frequency_cm-1": 70, "symmetry": "A", "area_percent_of_strongest": 26, "kinetic_energy_and_motion": "Te 100%"}, {"frequency_cm-1": 70, "symmetry": "E", "area_percent_of_strongest": 30, "kinetic_energy_and_motion": "Sn 43%, Te 42%, In 15%"}, {"frequency_cm-1": 102, "symmetry": "B", "area_percent_of_strongest": 3, "kinetic_energy_and_motion": "Te 45%, Sn 34%, In 21%"}, {"frequency_cm-1": 104, "symmetry": "A", "area_percent_of_strongest": 100, "kinetic_energy_and_motion": "Te 100%"}, {"frequency_cm-1": 116, "symmetry": "B", "area_percent_of_strongest": 1, "kinetic_energy_and_motion": "Te 82%, In 18%; stretches In–Te"}, {"frequency_cm-1": 128, "symmetry": "A", "area_percent_of_strongest": 7, "kinetic_energy_and_motion": "Te 100%; stretches In–Te"}, {"frequency_cm-1": 157, "symmetry": "B", "area_percent_of_strongest": 1, "kinetic_energy_and_motion": "Te 57%, In 42%; stretches In–Te"}, {"frequency_cm-1": 165, "symmetry": "E", "area_percent_of_strongest": "<1", "kinetic_energy_and_motion": "In 59%, Te 41%; stretches In–Te"}, {"frequency_cm-1": 176, "symmetry": "E", "area_percent_of_strongest": 2, "kinetic_energy_and_motion": "In 58%, Te 41%; stretches In–Te"}], "optical_modes_by_where_symmetry_allows_them": {"Raman": "3A", "Raman and infrared": "5B + 5E"}, "mean_electronic_permittivity": 13.87}, "ground_state": {"method": "r²SCAN+rVV10", "program": "dft", "energy_above_hull_meV_per_atom": 94, "magnetic_order": "none"}, "notes_on_the_results": {"notes": ["Its lines under 50 cm⁻¹ aren't counted among the strongest, in the shares or in the efficiencies. They lie close to the laser's own line, and their areas go nearly as the inverse square of an unsure frequency. As calculated, and in percent of the strongest line above 50 cm⁻¹, those areas are 15 at 46 and 14 at 49 cm⁻¹.", "In the vibration at 104 cm⁻¹, with the largest move of an atom taken as 0.1 Å, the first-order changes of length include +0.06 to +0.07 Å for In–Te (2.80 to 2.82 Å long).", "With a least direct gap of only 0.91 eV in r²SCAN+rVV10, the Raman strengths are rough, and in our test a gap of 1.2 eV gave ZnO the wrong strongest line. They grow fast as a gap narrows, so any error in the gap shows in them, and a laser of 2.33 eV that is near the real gap, or above it, gives other strengths, by resonance.", "Polar modes are given at their transverse frequencies, with only the Raman area that is scattered within about 15 cm⁻¹ of those. Their longitudinal and oblique waves scatter at other frequencies, up to 182 cm⁻¹, and are left out of the lines, the total and the shares.", "The remaining notes are on the crystal's structure and ground state.", "In a separate calculation of its elastic constants at 0 K, a strain lowered the structure's energy, so it came out mechanically unstable. These values are for it undistorted.", "The crystal's relaxation moved far from the starting structure.", "In r²SCAN+rVV10, a gap as narrow as this crystal's is often half the real one, or less."]}, "run_times": {"this_property": ["r²SCAN+rVV10 finite-difference Γ-point phonons with their ground state (7 atoms, 108 k-points): 98 s on 16 vCPUs (Intel Xeon).", "r²SCAN DFPT permittivity and Born charges with their ground state (7 atoms, 108 k-points, 256-point k-mesh for the density and further k-points of its own for the field's response): 1.7 min on 16 vCPUs (Intel Xeon).", "r²SCAN DFPT Raman tensors and χ⁽²⁾ with their ground state (7 atoms, 4×4×4 k-mesh, 7×7×7 k-mesh for the density and further k-points of its own for the field's response): 74 min on 16 vCPUs (Intel Xeon).", "Together these used 21 vCPU-hours."]}}